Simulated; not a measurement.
{"formula": "Mg2TeSe", "space_group": "Cm", "property": "point defect", "of": {"defect": "Al on Mg's site", "site": ["Mg", "2a", 0.2345, 0, 0.7426]}, "method": {"name": "HSE06 supercell at one k-point, with the atoms held where r²SCAN+rVV10 left them after a search in PBEsol, and corrected for its size", "program": "VASP 6.6.1, with our DFT code for the band gap and the permittivities, and pydefect 0.10.1 for the correction"}, "notes": ["Charges from +1 to −1 were calculated, in a supercell of 48 atoms whose images lie 11.5 Å apart. There, at one mean-value k-point, away from Γ, VASP relaxed twelve defect structures with PBEsol, and then, with r²SCAN+rVV10, the best at each charge that the defect held. A relaxation stops, often at its first step in the second functional, once it is predicted to gain under 4 meV more in the first or 8 meV in the second, and that gain is counted. One that runs out of steps may have up to 50 meV left. The size correction (after Kumagai and Oba) uses a static permittivity of 7.0 to 7.1 by axis. Of three sites it is on the one that is lowest at a charge of +1, by 0.07 and 0.23 eV in PBEsol. Its other charges were started only there, and on another site its levels may differ. Of the four sites that Mg has, only three were calculated.", "Only the nearest neighbours are listed, so longer bonds may be left out.", "The remaining notes are on the crystal's structure and ground state.", "The gap in r²SCAN+rVV10 is typically 20 to 30% too narrow, by our tests.", "With spin–orbit coupling a gap in r²SCAN+rVV10 is usually too narrow, so it needn't be nearer the real one than the gap without."], "caution": "Some of these results are doubtful; see the notes after them.", "values": {"host_band_gap_eV": 3.01, "stable_charges": null, "transition_levels": [{"charges": "+1/-1", "above_valence_band_eV": null, "below_conduction_band_eV": null}]}, "structure": {"cell": {"a": 14.476, "b": 4.377, "c": 7.567, "beta": 100.3}, "sites": [["Mg", "2a", 0, 0, 0], ["Mg", "2a", 0.2345, 0, 0.7426], ["Mg", "2a", 0.4795, 0, 0.4596], ["Mg", "2a", 0.7451, 0, 0.2121], ["Te", "2a", 0.4294, 0, 0.7971], ["Te", "2a", 0.6741, 0, 0.5307], ["Se", "2a", 0.1814, 0, 0.0488], ["Se", "2a", 0.9257, 0, 0.2862]], "relaxed_in": "r²SCAN+rVV10", "starting_structure": "a calculated one from the Alexandria database"}, "ground_state": {"method": "r²SCAN+rVV10", "program": "our DFT code", "energy_above_hull_meV_per_atom": 26, "magnetic_order": "none"}, "notes_on_the_results": {"notes": ["VASP then ran HSE06 on four of the defect's structures and on the perfect cell, with the atoms held. Those are the states that were stable in r²SCAN or might become so, and the hybrid hasn't tested any other charge. The valence-band top is the perfect cell's highest level, moved by r²SCAN's step from its k-point to the true top, and the gap of 3.0 eV is HSE06's by our DFT code. These values leave out spin–orbit coupling, which narrows the ground state's gap by 0.10 eV.", "As the Fermi level rises through the gap, the defect's charge seems to go from +1 to −1. (+1/−1) isn't settled: at a charge of 0, the study in r²SCAN, with self-interaction taken out, traps its electron, and the hybrid binds it less than that study does, and by under 0.6 eV if at all, on a structure from that study. Whatever that state's energy, the charges +1 and −1 cross 2.79 eV above the valence-band top and 0.22 eV below the conduction-band bottom, so the donor level is at least that deep. The charge of −1 may not be stable at all, since the state at a charge of 0 may lie lower.", "Counting from the valence-band top, the study from r²SCAN+rVV10's energies, in the same gap, has (+1/0) at 2.61 eV; (0/−1) unsettled at 2.93 eV. That study's energy at a charge of 0 isn't plain r²SCAN's, whose self-interaction tends to spread a carrier. The trapped electron's energy is taken from its orbital, as calculated in the same structure without that carrier. Not all of that study's levels are settled.", "At a charge of +1, it has 1 Se at 2.43 Å and 3 Te at 2.64 Å, where Mg had 1 Se at 2.57 Å and 3 Te at 2.77 Å. At a charge of −1, it has 1 Se at 2.55 Å, 2 Te at 2.74 Å and 2 Mg at 2.83 to 2.93 Å, where Mg had 1 Se at 2.57 Å and 3 Te at 2.77 Å (of which 1 Te is now 4.03 Å away), and lies 1.5 Å off the site.", "With self-interaction taken out, the study in r²SCAN traps an electron 0.40 eV from the conduction-band bottom, at a charge of 0. Methods can differ by half an eV or more on such a carrier, even on one structure.", "These further numbers aren't settled. A state at a charge of 0 isn't counted, since a carrier is bound less than in r²SCAN with its self-interaction taken out. If it is counted, then by HSE06's own states, at +1, 0 and −1, the metastable (+1/0) lies 0.00 eV below the conduction-band bottom.", "HSE06 often makes so wide a gap too narrow, by a few tenths of an eV or, in the widest, by over 2 eV, so levels may lie further from one edge or both than is given, and one just inside the true gap may be missed.", "Another form of this crystal is 3 meV per atom lower, so this one may be unstable to a distortion that this supercell can't hold."], "on_the_method": {"known_error": "Twenty donors' levels were 0.13 eV from measured ones on average, but the eight deeper than 0.1 eV were 0.3 off and the worst 1.2."}}, "run_times": {"this_property": ["Our DFT code, r²SCAN single point, 2 runs (8 atoms): 9 s (48 k-points) and 21 s (160 k-points) on 4 vCPUs (AMD EPYC).", "Our DFT code, r²SCAN single point with band energies, 3 runs (8 atoms, 48 k-points): from 12 s (bands at 16 k-points) to 26 s (bands at 97 k-points) on 4 vCPUs (AMD EPYC), summing to 50 s.", "Our DFT code, HSE06 single point with band energies (8 atoms, 48 k-points, bands at 1 k-point): 46 s on 16 vCPUs (AMD EPYC).", "Our DFT code, r²SCAN single point with band energies (8 atoms, 80 k-points, bands at 4 k-points): 24 s on 4 vCPUs (Intel Xeon).", "Our DFT code, r²SCAN DFPT Γ-point phonons, permittivity and Born charges with their ground state (8 atoms, 72 k-points, further k-points of its own for the field's response): 55 s on 16 vCPUs (Intel Xeon).", "pydefect, finite-size charge corrections, 19 runs: 1 to 3 s each on 4 vCPUs, summing to 43 s.", "Its runs, timed or not, include those on the perfect crystal, and the semilocal search for the defect's structures."]}}